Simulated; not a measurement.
{"formula": "AgMgRhF6", "space_group": "P-31c", "property": "Seebeck coefficient against doping and temperature", "of": {"carriers": "holes"}, "method": {"name": "Boltzmann equation at a constant relaxation time, on HSE06's bands with spin–orbit coupling, as our own script fitted them to its levels and r²SCAN's", "program": "The DFT code and BoltzTraP2 26.3.1", "known_error": "In our only tests with gaps over 1 eV in r²SCAN, on three oxides and TiCoSb, whose gaps reach 2.2 eV, it fell short of all 14 measured coefficients, typically by a third."}, "notes": ["BoltzTraP2 interpolated the bands from 53 k-points that symmetry leaves distinct, and misses further points near the edges by about 4 meV.", "Each mass is that of one parabolic band with as many holes and the same conductivity or Seebeck coefficient.", "The values without an axis are for grains of all orientations side by side.", "While one sign of carrier conducts, the coefficient depends on how the relaxation time changes with energy, and not on its length. The second set of values has scattering in proportion to the density of states, which in doped crystals missed measurements by more, nearly always falling short, and sometimes had the wrong sign.", "Doping only moves the Fermi level in the static crystal's bands, which is crude at 10²¹ per cm³. Phonon drag and polarons are left out, and whether the crystal can be so doped or so heated isn't calculated.", "The remaining notes are on the crystal's structure and ground state.", "r²SCAN puts Cu's and Ag's filled d levels too high, so such a compound's gap is typically 1 to 2 eV too narrow, and can close."], "caution": "Some of these results are doubtful; see the notes after them.", "values": {"net_doping_per_cm3": [1e+18, 1e+19, 1e+20, 1e+21], "seebeck_coefficient_microvolt_per_K": {"300 K": [783, 585, 387, 189], "600 K": [845, 646, 448, 250], "900 K": [876, 678, 479, 281]}, "seebeck_coefficient_with_scattering_by_density_of_states_microvolt_per_K": {"300 K": [745, 547, 349, 157], "600 K": [827, 628, 430, 235], "900 K": [870, 671, 473, 276]}, "seebeck_coefficient_by_axis_microvolt_per_K": {"a": {"300 K": [782, 584, 386, 189], "600 K": [845, 647, 448, 250], "900 K": [875, 676, 478, 279]}, "c": {"300 K": [784, 586, 388, 189], "600 K": [845, 646, 448, 250], "900 K": [877, 678, 480, 282]}}, "conductivity_over_relaxation_time_1e18_per_ohm_m_s": {"300 K": [0.0037, 0.037, 0.37, 3.3], "600 K": [0.0021, 0.021, 0.21, 2.0], "900 K": [0.0016, 0.016, 0.15, 1.5]}, "conductivity_over_relaxation_time_by_axis_1e18_per_ohm_m_s": {"a": {"300 K": [0.0026, 0.026, 0.25, 2.3], "600 K": [0.0015, 0.015, 0.15, 1.4], "900 K": [0.0011, 0.011, 0.11, 1.0]}, "c": {"300 K": [0.0059, 0.059, 0.59, 5.3], "600 K": [0.0034, 0.034, 0.34, 3.2], "900 K": [0.0025, 0.025, 0.25, 2.4]}}, "fermi_level_below_the_valence_band_top_eV": {"300 K": [-0.19, -0.13, -0.07, 0.0], "600 K": [-0.43, -0.31, -0.19, -0.06], "900 K": [-0.68, -0.5, -0.32, -0.14]}, "conductivity_mass_in_electron_masses": {"300 K": [7.6, 7.6, 7.7, 8.6], "600 K": [13, 13, 13, 14], "900 K": [18, 18, 18, 19]}, "seebeck_mass_in_electron_masses": {"300 K": [9.4, 9.4, 9.4, 8.8], "600 K": [7.6, 7.6, 7.6, 7.3], "900 K": [6.4, 6.4, 6.4, 6.3]}, "highest_power_factor_over_relaxation_time_1e10_W_per_m_K2_s": {"300 K": 12, "600 K": 12, "900 K": 12}, "doping_at_that_power_factor_per_cm3": {"300 K": 1e+21, "600 K": 1e+21, "900 K": 1e+21}, "seebeck_coefficient_at_that_power_factor_microvolt_per_K": {"300 K": 193, "600 K": 250, "900 K": 281}, "gap_of_these_bands_eV": 3.91}, "structure": {"cell": {"a": 5.255, "c": 10.422}, "sites": [["Ag", "2b", 0, 0, 0], ["Mg", "2c", "1/3", "2/3", 0.25], ["Rh", "2d", "2/3", "1/3", 0.25], ["F", "12i", 0.0013, 0.3598, 0.648]], "relaxed_in": "r²SCAN", "starting_structure": "a calculated one from the Alexandria database"}, "ground_state": {"method": "r²SCAN", "program": "dft", "energy_above_hull_meV_per_atom": 30, "magnetic_order": "none"}, "notes_on_the_results": {"notes": ["The holes are so heavy that they may hop rather than move in bands, which the calculation assumes.", "The bands are r²SCAN's, corrected by a fit to HSE06's own levels at 38 k-points. Near the edges the fit misses a point that is left out of it by about 8 meV, on average.", "The bands have a gap of 3.91 eV, against a gap of 2.21 eV in r²SCAN with spin–orbit coupling.", "Within 0.3 eV of their top, the valence bands have maxima at Γ (one valley, shared by 2 bands), at a point near k = (0.67, −0.33, 0.25) (2 valleys, 0.10 eV lower), at A (one valley, 0.13 eV lower), at L (3 valleys, 0.20 eV lower) and further off at other points. Here k is in the reciprocal axes of the conventional cell. Near the valence band's top the fit misses one of HSE06's own levels by 27 meV, so a valley there may be only the fit's, and the holes' masses and coefficients may be well off. Valleys with a barrier of under 15 meV between them count as one.", "The highest power factor is sought among the dopings of 10¹⁷ to 10²¹ per cm³ that give the coefficient the carriers' own sign, and leave the Fermi level within 0.5 eV of the gap. At 600 and 900 K it is still rising at one of those limits."]}, "run_times": {"this_property": ["r²SCAN+SOC single point with band energies, 4 runs (18 atoms, 48 k-points): from 8 s (bands at 28 k-points) to 21 s (bands at 8 k-points) on 16 vCPUs, summing to 62 s.", "Gaussian-process model of a hybrid's correction to the bands, 3 runs: 1 to 2 s each on 4 vCPUs (AMD EPYC), summing to 4 s.", "HSE06+SOC single point with band energies, 5 runs (18 atoms, 32 k-points, bands at 6 k-points, light settings): 2.8 to 3.8 min each on 32 vCPUs (Intel Xeon), summing to 16 min.", "BoltzTraP2, band interpolation and Boltzmann transport (18 atoms, 17 bands, 53 irreducible k-points): 6 s on 4 vCPUs (AMD EPYC).", "BoltzTraP2, band interpolation and search for valleys (18 atoms, 17 bands, 53 irreducible k-points): 2 s on 4 vCPUs (AMD EPYC).", "Together these used 8.6 vCPU-hours."]}}